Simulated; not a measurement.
{"formula": "Ba2TiVS6", "space_group": "P-3m1", "property": "Bader charges", "method": {"name": "r²SCAN, with Bader's analysis of the density", "program": "our DFT code", "known_error": "In our tests on over 100 crystals, our DFT code's and VASP's mean charges of an element differed by 0.01 e in the median, and by about 0.3 e at most, in perchlorates, where our DFT code's match a calculation with all the electrons."}, "notes": ["A Bader charge is not an oxidation state: in a salt it's usually smaller, and in an alloy it also counts how the atoms share the space.", "Our own script averages the atoms' charges, and gives any maximum of the density on a bond between two like atoms of a non-metal or metalloid to those atoms.", "The remaining notes are on the crystal's structure and ground state.", "r²SCAN can choose the wrong magnetic order, or give one to a crystal that really has none."], "caution": "The crystal's structure or ground state is in some doubt; see the notes after the results.", "values": {"mean_charges_e": {"Ba": 1.56, "Ti": 1.84, "V": 1.63, "S": -1.1}, "mean_basin_volumes_Å3": {"Ba": 26.2, "Ti": 8.6, "V": 8.6, "S": 26.2}}, "structure": {"cell": {"a": 6.783, "c": 5.685}, "sites": [["Ba", "2d", "1/3", "2/3", 0.2565], ["Ti", "1a", 0, 0, 0], ["V", "1b", 0, 0, 0.5], ["S", "6i", 0.1647, 0.8353, 0.7437]], "relaxed_in": "r²SCAN", "starting_structure": "a calculated one from the Materials Project"}, "ground_state": {"method": "r²SCAN", "program": "our DFT code", "energy_above_hull_meV_per_atom": 28, "magnetic_order": "antiferromagnetic", "kind_of_order_is_decided_in_this_method": false}, "notes_on_the_results": {"notes": ["The remaining notes are on the crystal's structure and ground state.", "The magnetic order is undecided, since the states that were compared may fill their orbitals differently.", "Calculated moments can open a gap as narrow as this crystal's in one that is really a metal, as r²SCAN's do in TaSe₂, though a real gap may also be wider."]}, "run_times": {"this_property": ["Our DFT code, r²SCAN single point with Bader charges (20 atoms, 96 k-points, spin-polarised): 46 s on 16 vCPUs (AMD EPYC)."]}}